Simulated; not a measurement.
{"formula": "Ba6Mg11F34", "space_group": "P-1", "property": "effective masses", "method": {"name": "r²SCAN without spin–orbit coupling or phonons, as the bare bands' conductivity masses, averaged over each edge's carriers at 300 K", "program": "The DFT code and BoltzTraP2 26.3.1", "known_error": "We have no test on bands as narrow as its holes', whose masses depend strongly on the functional, and whose real carriers often hop as small polarons, while in our tests the electrons' masses of 12 semiconductors were 8% off HSE06's."}, "notes": ["A carrier's mass is the harmonic mean over directions.", "The distance to the next band is the least at one k-point, among the states within 0.1 eV of the edge.", "A density-of-states mass gives the effective density of states at 300 K, and can lie under the conductivity mass where a band isn't parabolic.", "Values are capped at 50 mₑ. A heavier mass is only rough, and the interpolation's noise can make it far too light.", "Coordinates of k are in the reciprocal axes of the conventional cell.", "The remaining notes are on the crystal's structure and ground state.", "The gap of a halide in r²SCAN is typically 25 to 35% too narrow, by our tests."], "values": {"electron_mass_mₑ": 0.53, "electron_masses_by_direction_mₑ": {"at 17° from [1−11]": 0.5, "at 14° from [10−1]": 0.52, "at 14° from [011]": 0.55}, "electron_density_of_states_mass_mₑ": 0.52, "effective_density_of_conduction_states_at_300_K_per_cm3": 9.4e+18, "conduction_bottom_at": "Γ", "distance_to_the_next_conduction_band_eV": 1.04, "hole_mass_mₑ": "over 50", "hole_masses_by_direction_mₑ": {"at 27° from the normal to the bc plane": "over 50", "at 19° from [101]": "over 50", "at 15° from the normal to the ac plane": "over 50"}, "hole_density_of_states_mass_mₑ": 19, "effective_density_of_valence_states_at_300_K_per_cm3": 2.1e+21, "valence_top_at": "zone-boundary point k = (0.5, 0.5, 0.5)", "distance_to_the_next_valence_band_eV": 0.35}, "structure": {"cell": {"a": 7.495, "b": 9.895, "c": 10.016, "alpha": 81.48, "beta": 72.27, "gamma": 71.82}, "sites": [["Ba", "2i", 0.212, 0.6358, 0.8444], ["Ba", "2i", 0.3257, 0.3454, 0.5314], ["Ba", "2i", 0.3615, 0.0959, 0.2305], ["Mg", "1a", 0, 0, 0], ["Mg", "2i", 0.1071, 0.7504, 0.5103], ["Mg", "2i", 0.1836, 0.4877, 0.2076], ["Mg", "2i", 0.1905, 0.0043, 0.6848], ["Mg", "2i", 0.2696, 0.2549, 0.8918], ["Mg", "2i", 0.3036, 0.7525, 0.1997], ["F", "2i", 0.0512, 0.371, 0.3601], ["F", "2i", 0.0554, 0.8641, 0.6704], ["F", "2i", 0.0603, 0.8926, 0.174], ["F", "2i", 0.0729, 0.4016, 0.8172], ["F", "2i", 0.1164, 0.1445, 0.0257], ["F", "2i", 0.1424, 0.1367, 0.5258], ["F", "2i", 0.156, 0.6266, 0.3492], ["F", "2i", 0.1999, 0.3719, 0.0569], ["F", "2i", 0.2401, 0.8968, 0.8666], ["F", "2i", 0.2648, 0.8539, 0.3647], ["F", "2i", 0.3072, 0.62, 0.0754], ["F", "2i", 0.3209, 0.1349, 0.7346], ["F", "2i", 0.3283, 0.6127, 0.5662], ["F", "2i", 0.42, 0.3602, 0.245], ["F", "2i", 0.4429, 0.3681, 0.7693], ["F", "2i", 0.4443, 0.882, 0.5967], ["F", "2i", 0.4785, 0.8619, 0.0719]], "relaxed_in": "r²SCAN", "starting_structure": "a measured one from the Crystallography Open Database"}, "ground_state": {"method": "r²SCAN", "program": "dft", "energy_above_hull_meV_per_atom": 2, "magnetic_order": "none"}, "notes_on_the_results": {"notes": ["The valence band comes within 0.02 eV of its top at Γ too.", "Holes, whose edge lies at the zone-boundary point k = (0.5, 0.5, 0.5): 220 mₑ at 27° from the normal to the bc plane, 450 at 19° from [101] and 1400 at 15° from the normal to the ac plane, with a harmonic mean of 400. Their band comes within 0.02 eV of that edge at Γ, where the gap counts as direct. Their density-of-states mass, with all bands and valleys, is 19.4 mₑ. At the edge's own wavevector, the next band lies 0.37 eV lower. Among the states within 0.1 eV of the edge, that vertical distance falls to about 0.35 eV."]}, "run_times": {"this_property": ["r²SCAN single point with band energies, 5 runs (51 atoms, 18 k-points): from 57 s (bands at 50 k-points) to 2.1 min (bands at 320 k-points) on 16 vCPUs (AMD EPYC), summing to 7.9 min.", "BoltzTraP2, band interpolation and Boltzmann transport (51 atoms, 5 bands, 364 irreducible k-points): 5 s on 4 vCPUs (AMD EPYC).", "Together these used 2.1 vCPU-hours."]}}